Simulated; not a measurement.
{"material": "amorphous La₀.₉Mg₀.₁O₁.₄₅ on 4H-SiC", "family": "amorphous insulators on GaN and silicon carbide", "design": {"channel": "4H-SiC", "host": "La", "guest": "Mg", "share": 0.1, "nitrogen": 0}, "what": "one cell of amorphous La₀.₉Mg₀.₁O₁.₄₅", "formula": "La34Mg4O55", "method": "Quenched from the melt with the learned potential PET-MAD, which also gave the vibrations, and relaxed with its cell in r²SCAN (our DFT code). The gap with vibrations is from one snapshot, so its difference from the gap at rest is noisy. A gap is at Γ. It passes over one filled level for every 20 anions, and up to as many empty ones that are spread over fewer than ten atoms. The optical permittivity is from r²SCAN in VASP.", "check_against_measurements": {"summary": "Barriers for holes were compared with 18 photoemission values from three groups, mostly of simple oxides on GaN. A change of insulator within one group's values was 0.63 eV off, against 1.03 eV for predicting no change, but among the metal oxides alone it was hardly better than predicting no change. Barriers for electrons failed the same check (1.6 eV off, no better than no change), and oxynitrides, the interface's own dipole and the other properties are unchecked.", "properties": {"barrier for holes": {"bar": "missed, with an error in a change of 0.63 eV, where 0.5 was allowed and predicting no change gives 1.03", "least_change_taken_as_resolved": "0.65 eV"}}, "failed": {"barrier for electrons": "an error in a change of 1.63 eV, against a bar of 0.50 and 1.60 for predicting no change"}}, "known_limit": "Against 12 measured cases on GaN and SiC, ten of this method's conduction edges were within about 0.8 eV, as often high as low. MgO's was about 3 eV too low, and that of an oxide of Al and Ti 1.5 eV too high. So a change in the barrier for electrons between insulators was no better than predicting none.", "caveats": ["By our own rule, a cell is partly crystallised if its cations' strongest Bragg peak is over half a perfect crystal's. Glassy ones have 0.15 to 0.4 of it, and some lie between.", "The hybrid's gaps of these glasses can miss those of real films by about 2 eV either way. Silica's is 9.9 eV against a measured 8.9 (Afanas'ev and Stesmans, 2000), and MgO's barriers on GaN are 2.3 eV for holes and 0.1 for electrons, against a measured 1.2 and 2.8 (Supardan and colleagues, 2019)."], "quench_ps": 13.8, "partly_crystallised": false, "density_g_cm3": 5.904, "optical_permittivity_zz": 4.192, "gap_ev": {"r2scan": 3.689, "hse06": 4.689, "dielectric_dependent_pbe0": 5.332, "dielectric_dependent_pbe0_with_vibrations": 4.941}, "cations": {"La": {"anions_around": 6.265, "median_bond_angstrom": 2.474}, "Mg": {"anions_around": 4.0, "median_bond_angstrom": 1.984}}, "largest_force_left_ev_angstrom": 0.024, "structure_from_learned_potential": {"lattice_angstrom": [[11.736, 0.0, 0.0], [0.0, 11.736, 0.0], [0.0, 0.0, 11.736]], "sites_fractional": [["La", 0.1718, 0.801, 0.1573], ["Mg", 0.3927, 0.5301, 0.4266], ["La", 0.1209, 0.5407, 0.9615], ["La", 0.6959, 0.2515, 0.6952], ["O", 0.2778, 0.2639, 0.681], ["La", 0.0962, 0.3101, 0.2225], ["La", 0.942, 0.5166, 0.7157], ["La", 0.3692, 0.4756, 0.142], ["O", 0.6194, 0.0371, 0.0994], ["La", 0.8866, 0.3247, 0.9261], ["O", 0.3783, 0.5646, 0.6696], ["O", 0.4292, 0.8075, 0.911], ["La", 0.0993, 0.2639, 0.5783], ["Mg", 0.3811, 0.3941, 0.6549], ["O", 0.0829, 0.9426, 0.2816], ["O", 0.0231, 0.404, 0.0641], ["O", 0.5177, 0.526, 0.9947], ["La", 0.7159, 0.8609, 0.1517], ["O", 0.6753, 0.3679, 0.5303], ["Mg", 0.0874, 0.7543, 0.6862], ["La", 0.396, 0.6089, 0.8621], ["O", 0.3466, 0.9204, 0.4682], ["La", 0.6195, 0.5328, 0.6307], ["O", 0.0546, 0.3807, 0.8197], ["O", 0.4304, 0.9612, 0.7105], ["La", 0.5375, 0.291, 0.3932], ["La", 0.5949, 0.8581, 0.7809], ["O", 0.5826, 0.6583, 0.7863], ["La", 0.9593, 0.0465, 0.707], ["La", 0.8887, 0.53, 0.1556], ["O", 0.3509, 0.9125, 0.1554], ["La", 0.1131, 0.5688, 0.4165], ["O", 0.887, 0.9371, 0.0663], ["La", 0.0455, 0.0601, 0.0313], ["O", 0.5291, 0.6309, 0.4765], ["O", 0.0357, 0.6719, 0.1021], ["La", 0.6993, 0.5931, 0.9442], ["La", 0.3724, 0.0957, 0.587], ["O", 0.979, 0.4648, 0.3153], ["La", 0.4742, 0.9187, 0.3176], ["O", 0.4015, 0.3775, 0.4933], ["O", 0.7712, 0.432, 0.7791], ["O", 0.7423, 0.0398, 0.7276], ["O", 0.5586, 0.1545, 0.5587], ["O", 0.6935, 0.9086, 0.3456], ["O", 0.9097, 0.1888, 0.1476], ["O", 0.693, 0.2263, 0.9084], ["O", 0.9456, 0.8392, 0.7296], ["O", 0.2266, 0.4505, 0.2818], ["O", 0.8976, 0.5831, 0.9253], ["La", 0.744, 0.0411, 0.9374], ["La", 0.7115, 0.2579, 0.1687], ["O", 0.0425, 0.7346, 0.5241], ["O", 0.1266, 0.8763, 0.9857], ["La", 0.5242, 0.327, 0.9315], ["O", 0.2869, 0.6637, 0.4341], ["O", 0.3014, 0.4331, 0.942], ["O", 0.3009, 0.6588, 0.0688], ["Mg", 0.424, 0.78, 0.0767], ["O", 0.2005, 0.1873, 0.0926], ["O", 0.453, 0.1129, 0.3258], ["O", 0.7307, 0.8147, 0.9285], ["La", 0.9428, 0.779, 0.9345], ["O", 0.6553, 0.8408, 0.5957], ["O", 0.81, 0.5895, 0.5717], ["O", 0.5037, 0.2916, 0.1372], ["O", 0.1495, 0.0685, 0.5769], ["O", 0.5254, 0.3733, 0.7397], ["O", 0.7575, 0.4119, 0.0481], ["O", 0.1386, 0.0751, 0.8426], ["O", 0.9051, 0.9758, 0.5056], ["O", 0.7342, 0.4248, 0.2886], ["La", 0.4011, 0.1178, 0.1189], ["La", 0.3897, 0.7486, 0.5773], ["O", 0.3973, 0.169, 0.9265], ["O", 0.0188, 0.2234, 0.3893], ["O", 0.7478, 0.6648, 0.1416], ["La", 0.6978, 0.0229, 0.5114], ["O", 0.4846, 0.4854, 0.2947], ["La", 0.8446, 0.7806, 0.5558], ["La", 0.1435, 0.9099, 0.4704], ["La", 0.6276, 0.6061, 0.3025], ["La", 0.8524, 0.3612, 0.4391], ["O", 0.9168, 0.123, 0.8933], ["O", 0.2294, 0.8286, 0.6782], ["O", 0.9017, 0.2317, 0.6306], ["O", 0.0427, 0.4492, 0.5507], ["La", 0.222, 0.2563, 0.8774], ["O", 0.7551, 0.1825, 0.362], ["O", 0.5348, 0.7603, 0.1995], ["La", 0.2777, 0.9292, 0.841], ["La", 0.9196, 0.0676, 0.3173], ["O", 0.0848, 0.6445, 0.8033]]}, "structure_after_r2scan": {"lattice_angstrom": [[11.307, 0.437, -0.128], [0.437, 11.995, 0.187], [-0.128, 0.187, 11.841]], "sites_fractional": [["La", 0.1705, 0.7424, 0.1648], ["Mg", 0.3771, 0.5888, 0.4125], ["La", 0.1142, 0.5032, 0.983], ["La", 0.6856, 0.2269, 0.6605], ["O", 0.2763, 0.2809, 0.685], ["La", 0.1081, 0.3055, 0.2307], ["La", 0.9257, 0.5572, 0.7349], ["La", 0.4048, 0.4745, 0.128], ["O", 0.6502, 0.0861, 0.0994], ["La", 0.874, 0.326, 0.9076], ["O", 0.4112, 0.5808, 0.6675], ["O", 0.477, 0.7666, 0.8898], ["La", 0.0784, 0.29, 0.6278], ["Mg", 0.3703, 0.4097, 0.6455], ["O", 0.145, 0.9165, 0.2719], ["O", 0.0017, 0.3716, 0.0709], ["O", 0.5217, 0.528, 0.9458], ["La", 0.7057, 0.8746, 0.1676], ["O", 0.644, 0.3825, 0.5158], ["Mg", 0.1011, 0.7456, 0.7111], ["La", 0.3461, 0.6157, 0.8495], ["O", 0.3316, 0.9197, 0.4891], ["La", 0.6243, 0.5284, 0.6458], ["O", 0.0514, 0.3752, 0.8178], ["O", 0.4318, 0.9611, 0.7297], ["La", 0.5007, 0.3288, 0.3997], ["La", 0.6296, 0.8844, 0.7708], ["O", 0.7194, 0.68, 0.7422], ["La", 0.9773, 0.0283, 0.7135], ["La", 0.8684, 0.5149, 0.1498], ["O", 0.365, 0.9226, 0.0793], ["La", 0.1182, 0.5488, 0.4426], ["O", 0.8878, 0.9305, 0.0884], ["La", 0.0562, 0.0354, 0.1042], ["O", 0.4809, 0.7083, 0.4384], ["O", 0.0246, 0.6537, 0.0938], ["La", 0.6767, 0.6398, 0.941], ["La", 0.3233, 0.09, 0.6175], ["O", 0.981, 0.4946, 0.3196], ["La", 0.3872, 0.8592, 0.3032], ["O", 0.3254, 0.447, 0.4829], ["O", 0.7863, 0.4207, 0.729], ["O", 0.7529, 0.0299, 0.7392], ["O", 0.5039, 0.1605, 0.5282], ["O", 0.7341, 0.8223, 0.3555], ["O", 0.9458, 0.1691, 0.2235], ["O", 0.7031, 0.2256, 0.8561], ["O", 0.9658, 0.8421, 0.7595], ["O", 0.218, 0.4561, 0.1772], ["O", 0.8781, 0.559, 0.9294], ["La", 0.7688, 0.0536, 0.9438], ["La", 0.7226, 0.247, 0.1943], ["O", 0.0457, 0.711, 0.5548], ["O", 0.1193, 0.8687, 0.999], ["La", 0.5392, 0.3313, 0.9132], ["O", 0.2355, 0.6926, 0.3646], ["O", 0.308, 0.4236, 0.9332], ["O", 0.3186, 0.6607, 0.0546], ["Mg", 0.4399, 0.773, 0.052], ["O", 0.2115, 0.1732, 0.1025], ["O", 0.5118, 0.9971, 0.2899], ["O", 0.724, 0.8455, 0.9469], ["La", 0.943, 0.7842, 0.9539], ["O", 0.6262, 0.8665, 0.5774], ["O", 0.7623, 0.5934, 0.4983], ["O", 0.4993, 0.285, 0.2009], ["O", 0.1178, 0.0603, 0.5581], ["O", 0.5258, 0.3641, 0.7222], ["O", 0.7297, 0.3736, 0.0419], ["O", 0.1884, 0.078, 0.7924], ["O", 0.92, 0.9422, 0.5034], ["O", 0.7395, 0.4333, 0.2833], ["La", 0.4303, 0.1084, 0.1223], ["La", 0.4249, 0.7873, 0.6094], ["O", 0.4172, 0.1778, 0.9393], ["O", 0.0488, 0.282, 0.4261], ["O", 0.7437, 0.6746, 0.133], ["La", 0.6241, 0.0176, 0.4453], ["O", 0.4786, 0.5129, 0.3052], ["La", 0.8191, 0.7789, 0.5348], ["La", 0.1251, 0.877, 0.4637], ["La", 0.6389, 0.6331, 0.3212], ["La", 0.8439, 0.4099, 0.4511], ["O", 0.9512, 0.1237, 0.9233], ["O", 0.2568, 0.7957, 0.7291], ["O", 0.8928, 0.201, 0.6098], ["O", 0.0065, 0.4672, 0.578], ["La", 0.2249, 0.2418, 0.8962], ["O", 0.7321, 0.1736, 0.3887], ["O", 0.5269, 0.7603, 0.1931], ["La", 0.2903, 0.9218, 0.8784], ["La", 0.9396, 0.1216, 0.4204], ["O", 0.1066, 0.6261, 0.825]]}, "run_times": ["r²SCAN and HSE06 on the channel's crystal in our DFT code (8 atoms): 8 s on 16 vCPUs (Intel Xeon).", "melt, quench and vibrations of the glass with PET-MAD, 6 runs (93 atoms): 1,306 to 1,490 s each on 4 vCPUs (AMD EPYC, Intel Xeon).", "r²SCAN relaxation of the glass in our DFT code, 6 runs (93 atoms): 139 to 777 s each on 16 vCPUs (AMD EPYC).", "levels of the glass in our DFT code, once with HSE06 and twice with dielectric-dependent PBE0, 6 runs (93 atoms): 249 to 1,548 s each on 16 vCPUs (AMD EPYC, Intel Xeon).", "melt and quench of the insulator on the channel with PET-MAD, 10 runs (268 atoms): 1,002 to 2,963 s each on 16 vCPUs (AMD EPYC).", "r²SCAN relaxation of the stack in our DFT code, 10 runs (364 atoms): 215 to 631 s each on 16 vCPUs (AMD EPYC, Intel Xeon)."]}